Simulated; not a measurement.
{"formula": "MnSb", "space_group": "P6_3/mmc", "property": "shifts of the vibrations at Γ with pressure", "method": {"name": "harmonic modes at Γ, from force constants by displacements in r²SCAN, in cells with 2% less and more volume, with the shape and atoms relaxed, in the same magnetic order", "program": "The DFT code, with our own scripts for the modes and their slopes", "known_error": "In our only test on a metal, Sb, the slope was nearly twice the measured one, while in 14 insulators without moments, half of 62 measured slopes, all under 10 cm⁻¹ per GPa, were met within 0.4."}, "notes": ["A Grüneisen parameter is −d ln ν/d ln V, and a slope is that times the frequency over the bulk modulus, both at zero pressure and 0 K.", "In our tests, two codes' Grüneisen parameters differed by up to 0.15 for lines above 170 cm⁻¹, and mostly by up to 0.4 for those from 90 to 150, and none under 90 was compared. For a line near 90 cm⁻¹ that pressure softens fast, they were −5.9 and −4.4.", "In our tests on 20 non-magnetic metals in r²SCAN, 1.5 times the k-points along each axis changed the highest line's Grüneisen parameter by 3% or less in 18, and by 10 and 14% in the other two.", "The k-points can move a metal's low modes far: in our tests a denser mesh raised one by half in one metal, and made a large imaginary one real in another.", "The values leave out spin–orbit coupling.", "The remaining notes are on the crystal's structure and ground state.", "r²SCAN can give a metal moments that are too large, or that the real one lacks, and can choose the wrong order.", "r²SCAN's large moments on Mn made several metals' volumes over 5% too large in our tests."], "caution": "Some of these results are doubtful; see the notes after them.", "values": {"highest_mode_slope_cm-1_per_GPa": 7.1, "highest_mode_gruneisen_parameter": 1.6, "least_gruneisen_parameter_of_modes_from_50_cm-1": 1.5, "modes": [{"frequency_cm-1": 106, "symmetry": "B1g", "allowed_in": "neither Raman nor infrared", "gruneisen_parameter": 1.9, "slope_cm-1_per_GPa": 3.7, "kinetic_energy_and_motion": "Sb 100%"}, {"frequency_cm-1": 113, "symmetry": "E2g", "allowed_in": "Raman", "gruneisen_parameter": 2.3, "slope_cm-1_per_GPa": 4.9, "kinetic_energy_and_motion": "Sb 100%"}, {"frequency_cm-1": 155, "symmetry": "E2u", "allowed_in": "neither Raman nor infrared", "gruneisen_parameter": 2.3, "slope_cm-1_per_GPa": 6.7, "kinetic_energy_and_motion": "Mn 100%"}, {"frequency_cm-1": 173, "symmetry": "A2u", "allowed_in": "infrared", "gruneisen_parameter": 1.5, "slope_cm-1_per_GPa": 4.9, "kinetic_energy_and_motion": "Mn 69%, Sb 31%; stretches Mn–Sb"}, {"frequency_cm-1": 205, "symmetry": "E1u", "allowed_in": "infrared", "gruneisen_parameter": 1.7, "slope_cm-1_per_GPa": 6.5, "kinetic_energy_and_motion": "Mn 69%, Sb 31%; stretches Mn–Sb"}, {"frequency_cm-1": 236, "symmetry": "B2u", "allowed_in": "neither Raman nor infrared", "gruneisen_parameter": 1.6, "slope_cm-1_per_GPa": 7.1, "kinetic_energy_and_motion": "Mn 100%"}], "bulk_modulus_GPa": 53, "percent_change_of_axes_for_1_percent_of_volume": {"a": 0.25, "c": 0.49}}, "structure": {"cell": {"a": 4.147, "c": 5.804}, "sites": [["Mn", "2a", 0, 0, 0], ["Sb", "2c", "1/3", "2/3", 0.25]], "relaxed_in": "r²SCAN", "starting_structure": "a measured one from the Crystallography Open Database"}, "ground_state": {"method": "r²SCAN", "program": "dft", "energy_above_hull_meV_per_atom": 0, "magnetic_order": "ferromagnetic"}, "notes_on_the_results": {"notes": ["If it's really a metal, free electrons largely hide the infrared lines.", "A separate calculation of its harmonic spectrum, by frozen waves, found no imaginary mode at its own wavevectors."]}, "run_times": {"this_property": ["r²SCAN relaxation in a fixed cell, 7 runs (4 atoms, 3,072 k-points, spin-polarised, 1 step): 9 to 12 s each on 16 vCPUs (AMD EPYC), summing to 70 s.", "r²SCAN finite-difference Γ-point phonons with their ground state, 3 runs (4 atoms, 3,072 k-points, spin-polarised): 3.3 to 3.8 min each on 16 vCPUs (AMD EPYC), summing to 10 min.", "Together these used 3.1 vCPU-hours."]}}